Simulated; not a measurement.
{"formula": "Mo3Sb7", "space_group": "Im-3m", "property": "Bader charges", "method": {"name": "r²SCAN, with Bader's analysis of the density", "program": "our DFT code", "known_error": "In our tests on over 100 crystals, our DFT code's and VASP's mean charges of an element differed by 0.01 e in the median, and by about 0.3 e at most, in perchlorates, where our DFT code's match a calculation with all the electrons."}, "notes": ["Sites are numbered by element in the order of the structure's list, and are given only where an element's atoms differ by 0.05 e or more.", "A Bader charge is not an oxidation state: in a salt it's usually smaller, and in an alloy it also counts how the atoms share the space.", "Our own script averages the atoms' charges, and gives any maximum of the density on a bond between two like atoms of a non-metal or metalloid to those atoms.", "Electrons between the atoms, as in an electride, count as an atom's unless the density has a maximum there.", "The values leave out spin–orbit coupling."], "values": {"mean_charges_e": {"Mo": 0.32, "Sb": -0.14}, "charges_of_unlike_sites_e": {"Sb1": -0.24, "Sb2": -0.06}, "mean_basin_volumes_Å3": {"Mo": 16.7, "Sb": 24.7}}, "structure": {"cell": {"a": 9.62}, "sites": [["Mo", "12e", 0.342, 0, 0], ["Sb", "12d", 0.25, 0, 0.5], ["Sb", "16f", 0.1607, 0.1607, 0.1607]], "relaxed_in": "r²SCAN", "starting_structure": "a calculated one from the Materials Project"}, "ground_state": {"method": "r²SCAN", "program": "our DFT code", "energy_above_hull_meV_per_atom": 1, "magnetic_order": "none"}, "run_times": {"this_property": ["Our DFT code, r²SCAN single point with Bader charges (20 atoms, 6×6×6 k-mesh): 45 s on 4 vCPUs (AMD EPYC)."]}}